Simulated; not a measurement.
{"formula": "Ba2PtNpO6", "space_group": "C2/m", "property": "magnetic ground state among collinear orders", "method": {"name": "r²SCAN+U (U = 1 eV on Np)", "program": "dft", "known_error": "Our tests don't give its error for the magnetic order of a compound of Np or Pu, and it can choose the wrong order, or give one to a crystal that really has none."}, "notes": ["The moments are spins alone, and a site's is that within a sphere whose radius is about 0.4 of its atom's shortest bond.", "A label such as O1 counts that element's sites, in the structure's order.", "The values with spin–orbit coupling rest on a further run, with no atom moved and the spins started along c. All the others leave it out. A small change in an actinide's spin doesn't show that the coupling matters little.", "The moments on neptunium are the spins alone, without the orbital moment, which opposes the spin and is usually as large or larger. The real moments on neptunium, and their order, may be quite different, or they may vanish."], "caution": "Some of these results are doubtful; see the notes after them.", "values": {"magnetic_order": "antiferromagnetic", "kind_of_order_is_decided_in_this_method": false, "net_moment_μB_per_formula_unit": 0.0, "site_moments_μB": {"Np": [1.03, -1.03], "O1": [0.05, -0.05], "O2": [0.04, -0.04]}, "with_spin_orbit": {"sizes_of_spin_moments_μB": {"Np": 0.94}}, "without_it_on_the_same_k_points": {"sizes_of_spin_moments_μB": {"Np": 1.03}}, "list_of_orders": [{"order": "the ground state's order (spins opposed in all of the Np–Np pairs at 5.45 Å, all at 5.74 Å and half at 6.36 Å)", "energy_meV_per_magnetic_atom": -0.5}, {"order": "parallel spins", "energy_meV_per_magnetic_atom": 0}, {"order": "spins opposed in none of the Np–Np pairs at 5.45 Å, none at 5.74 Å and all at 6.36 Å", "energy_meV_per_magnetic_atom": 0.0}, {"order": "spins opposed in all of the Np–Np pairs at 5.45 Å, none at 5.74 Å and all at 6.36 Å", "energy_meV_per_magnetic_atom": 1.3}]}, "structure": {"cell": {"a": 11.35, "b": 5.741, "c": 5.446, "beta": 113.21}, "sites": [["Ba", "4i", 0.2341, 0, 0.7164], ["Pt", "2a", 0, 0, 0], ["Np", "2d", 0, 0.5, 0.5], ["O", "4i", 0.3204, 0, 0.2446], ["O", "8j", 0.0595, 0.2406, 0.2923]], "relaxed_in": "r²SCAN+U (U = 1 eV on Np)", "starting_structure": "a calculated one from the Alexandria database"}, "ground_state": {"method": "r²SCAN+U", "program": "dft", "energy_above_hull_meV_per_atom": 38}, "notes_on_the_results": {"notes": ["By their coarse meshes of k-points, the list's energies can be several meV off.", "The magnetic order is undecided, since the lowest states are too close to rank with confidence. One of them has a net moment of 1.0 μB per formula unit, and the values are for another. Spins are opposed in all of the Np–Np pairs at 5.45 Å and in all at 5.74 Å. The spins form alternating (1 1 −1) layers, 3.9 Å apart.", "This is the lowest state found from seven collinear starts. The list's distances and energies, per Np, are from rougher runs with fewer k-points, on the structure relaxed from parallel spins. With the full k-points, and relaxed only where that promised a gain, this state lies 0.5 meV per Np below parallel spins. Relaxing this order promised next to no gain, so its structure is the one to which the parallel start relaxed. The gap depends on the order: in r²SCAN+U and on the same k-points, another state, with a net moment of 1.0 μB per formula unit, has a gap that is 0.14 eV narrower. The list leaves out further states, from +1.4 up.", "The electrons with a U may settle in several states, and this is the lowest that a search found in this cell."]}}